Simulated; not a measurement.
{"formula": "BaPdIn3", "space_group": "I4mm", "property": "relaxed structure and formation energy", "method": {"name": "r²SCAN", "program": "dft", "known_error": "On alloys and other crystals with few anions or none in our tests, it missed measured formation enthalpies by 0.05 eV per atom and volumes by 1.5% on average. Its competing phases and elements may have used any of our builds. Put on one zero, their energies agreed within 0.13 meV per atom in nine of ten, but about one magnetic run in fifty ended in another state."}, "notes": ["A learned potential took the relaxation's first steps, and DFT finished it. No distortion of lower symmetry was looked for, except any that an order of spins or orbitals brings, so the crystal may be unstable against one.", "The hull is built from a list of measured and predicted phases of these elements, in the same method. Most of those were relaxed by a learned potential and then loosely by DFT, which in a few left the potential's cell as it was.", "In our tests the cohesive energies of 22 transition metals missed by 0.4 eV per atom on average, and a compound carries its elements' errors in proportion.", "The states at the Fermi level are averaged over about 0.1 eV.", "A label such as In1 counts that element's sites, in the structure's order.", "The formation energy is relative to bcc Ba, fcc Pd (ferromagnetic in r²SCAN, unlike the real metal; the moments lower that metal by about 10 meV per Pd atom) and tetragonal In."], "values": {"formation_energy_eV_per_atom": -0.622, "energy_above_hull_meV_per_atom": 8, "cohesive_energy_eV_per_atom": 3.29, "band_gap_eV": 0.0, "states_at_fermi_level_per_eV_per_atom": 0.49, "unenhanced_sommerfeld_coefficient_mJ_per_K2_per_mol_of_atoms": 1.15, "density_g_per_cm3": 7.19, "volume_Å3_per_atom": 27.16, "magnetic_order": "none", "dimensions_of_bonding": 3, "is_polar": true, "nearest_neighbours_Å": {"Pd–In": 2.7, "Ba–In": 3.6}, "neighbours": {"Ba": "12 In (4 at 3.60, 4 at 3.72 and 4 at 3.87 Å) and 4 Pd at 3.74 Å", "Pd": "5 In (1 at 2.70 and 4 at 2.73 Å) and 4 Ba at 3.74 Å", "In1": "1 Pd at 2.70 Å, 4 In at 3.05 Å and 4 Ba at 3.60 Å", "In2": "2 Pd at 2.73 Å (123° apart), 6 In (2 at 3.05 and 4 at 3.40 Å) and 4 Ba (2 at 3.72 and 2 at 3.87 Å) [distorted cuboctahedron]"}, "lowest_mixture_of_other_formulas": [{"formula": "BaIn2", "space_group": "Imma", "share_of_atoms": 0.4, "formation_energy_eV_per_atom": -0.655, "structure_is_from": "the Materials Project"}, {"formula": "Pd2In3", "space_group": "P-3m1", "share_of_atoms": 0.333, "formation_energy_eV_per_atom": -0.556, "structure_is_from": "the Materials Project"}, {"formula": "BaPdIn2", "space_group": "Cmcm", "share_of_atoms": 0.267, "formation_energy_eV_per_atom": -0.685, "structure_is_from": "the Materials Project"}], "energy_above_that_mixture_meV_per_atom": 8}, "structure": {"cell": {"a": 4.814, "c": 11.722}, "sites": [["Ba", "2a", 0, 0, 0], ["Pd", "2a", 0, 0, 0.3687], ["In", "2a", 0, 0, 0.5989], ["In", "4b", 0, 0.5, 0.2582]], "relaxed_in": "r²SCAN", "before_relaxation": {"source": "a calculated one from the Open Quantum Materials Database", "space_group": "I4mm", "cell": {"a": 4.83, "c": 11.934}, "sites": [["Ba", "2a", 0, 0, 0], ["Pd", "2a", 0, 0, 0.3724], ["In", "2a", 0, 0, 0.5995], ["In", "4b", 0, 0.5, 0.2594]]}}, "notes_on_the_results": {"notes": ["Another structure of this formula, one from Alexandria in space group Cmcm, lies 7 meV per atom below the crystal. That structure has a formation energy of −0.628 eV per atom and 27.2 Å³ per atom, and is listed with 10 atoms in its primitive cell. On its own mesh of k-points, that structure's gap is zero in r²SCAN.", "No moments survive from a start with parallel spins."]}, "run_times": {"relaxation_and_ground_state": ["The learned potential PET-MAD, first guess at the structure, which DFT may not use (5 atoms): 16 s on 4 vCPUs (AMD EPYC).", "r²SCAN single point, 4 runs (5 atoms): from 7 s (243 k-points, light settings) to 17 s (864 k-points) on 4 vCPUs (AMD EPYC), summing to 44 s.", "r²SCAN relaxation (5 atoms, 288 k-points, 5 steps): 15 s on 4 vCPUs (AMD EPYC).", "r²SCAN relaxation (5 atoms, 864 k-points, 5 steps): 12 s on 16 vCPUs (AMD EPYC).", "r²SCAN single point with band energies (5 atoms, 400 k-points, bands at 153 k-points): 20 s on 4 vCPUs (AMD EPYC).", "Together these used 9.5 vCPU-minutes."]}}